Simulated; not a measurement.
{"film": "amorphous In–Ga–Zn oxide (In:Ga:Zn = 4:2:3)", "defect": "an oxygen vacancy", "method": "Plane-wave PAW DFT in VASP 6.6.1, with the potentials In_d, Ga_d_GW, Zn, O and H, at 450 eV, in a periodic amorphous cell of about 72 metal atoms, made self-consistent at the one k-point (¼, ¼, ¼). Each run begins with a rough one in PBEsol, which in a charged cell gives a BRMIX warning, as it starts from neutral atoms. Every run is a single point at a structure that r²SCAN relaxed in our DFT code, in a cell that a learned potential had quenched. A defect's structure is a minimum from a search about one site. It needn't be the lowest there, nor its charge the stable one. The cell has one defect for about 100 O, and a uniform background cancels any charge. Its O are matched to the perfect film's by the least movement, which also names any vacant site, and a distance from the defect is from the nearest of that site and its H. r²SCAN and LAK are meta-GGAs, and HSE06 is a screened hybrid. A quadrupole coupling, as NMR sees it, is C_Q = eQV_zz/h, where V_zz is the largest principal value in size of the electric field gradient at the nucleus, with the atoms at rest and no spin. η is that tensor's asymmetry, from 0 to 1, and near 1 the sign of C_Q means little. Q is 2.85783 for ²H, −25.58 for ¹⁷O, 772 for ¹¹⁵In, 107 for ⁷¹Ga and 122 for ⁶⁷Zn, in mb (Pyykkö, Mol. Phys. 116, 1328, 2018), the last good to 8%. The cores are frozen, so their polarisation is left out. The atoms described are any H, any hydroxyl's O, the nearest metal to any H on metal and, where electrons are trapped, the nearby metal or pair of metals whose spheres gain most s electrons in r²SCAN. Beside an H, those must also match the metals that hold the electrons in our DFT code. If that leaves no O or no metal, the most changed one is added, which is that within 4 Å whose 1s level the defect moves most, up or down. In, Ga and Zn count as bonded to O within 2.65, 2.35 and 2.5 Å, and to H within 2.45, 2.2 and 2.25, and H to O within 1.3.", "film's_making": "The film is modelled by 6 cubic, periodic and stoichiometric cells of 168 atoms, with no surface and no hydrogen of their own. A learned potential cooled each from a melt, at 10 K/ps from 1,900 to 700 K, at no pressure. 2 more of this film's cells were dropped for beginning to crystallise. r²SCAN relaxed the cells to zero pressure, though a cube keeps a shear stress of about 1 GPa, and aged them: it put a vacancy (neutral, and +2) or a proton at each O, or a hydride beside each metal atom, relaxed, undid that and relaxed again, and kept any form that was over 0.04 eV lower with no O–O or metal–metal bond. A wider search can still find lower ones. A sputtered or ALD film isn't made so, and its structure may differ.", "known_errors": "Against PySCF's r²SCAN with all electrons in 11 small molecules, the gradients at In, Ga and Zn were on average 10 to 12% too small with the usual potentials, and 2 to 4% with semicore ones, which free the next s and p shells. With either they were about 4% too small at O, and 3% too large at H. In four cells of amorphous InGaZnO₄, semicore potentials raised In's by 10%, Ga's by 9% and Zn's by 4%. No value here is corrected for that. In five defects' cells with the usual potentials, a cutoff of 600 eV or four k-points moved an element's in r²SCAN by under 1% on average. No larger cell was tried, and no second code has repeated a film.", "lab_check": "Against seven measured couplings of Zn, Ga and O in crystalline oxides and hydroxides, r²SCAN's median miss was 20%, which misses our bar of 15%, LAK's 20% and HSE06's 18%. r²SCAN's were 20 to 26% too small at three Ga, 43% at the one Zn, and up to 17% too large at three O. With semicore potentials, which we tried afterwards, its median miss was 18%. We found none at In or H, or in a film.", "series": "Quadrupole couplings: oxygen vacancies in amorphous In–Ga–Zn oxide (In:Ga:Zn = 4:2:3)", "cell": {"name": "cell 4, site 132", "atoms_with_no_defect": "In32 Ga16 Zn24 O96", "side_Å": 12.96, "film's_density_g/cm³": 6.04}, "charge": "+2", "metals_about_the_vacant_site_in_the_perfect_film": "In2Zn2", "atoms_within_4_Å_of_the_defect_or_described_below,_by_their_numbers_in_this_cell,_xyz_in_Å": "the vacant site: 0.00 0.00 0.00; In 31: -0.24 -1.12 1.93; Zn 66: 2.22 0.36 0.43; Zn 63: -0.05 2.15 -0.97; O 100: -2.22 -0.35 -0.89; In 6: -0.86 -1.78 -1.48; O 140: 1.75 -1.32 1.35; O 104: 1.85 1.36 -1.17; O 117: 1.33 1.42 1.85; O 83: -0.09 -2.71 0.30; O 144: 0.95 -1.28 -2.38; O 114: -1.87 0.18 2.17; O 86: -1.86 2.58 -0.35; O 118: -0.47 1.56 -2.81; In 0: -3.00 1.28 0.79; In 2: 1.33 0.60 -3.15; Ga 44: 1.95 -3.10 0.72; Zn 53: -2.47 0.65 -2.77; Zn 69: 1.67 3.23 1.28; O 160: 0.55 3.86 -0.25", "nuclei": [{"nucleus": "¹⁷O of atom 104", "is": "the most changed O within 4 Å", "neighbours_(and_how_many_O_each_metal_has)": "Zn at 1.93 Å (4 O), Zn at 2.06 Å (4 O), Zn at 2.07 Å (4 O), In at 2.18 Å (5 O)", "from_the_defect_Å": 2.58, "in_the_perfect_film": "Zn at 1.93 Å (4 O), Zn at 1.96 Å (5 O), In at 2.12 Å (5 O), Zn at 2.32 Å (5 O)", "moved_from_there_Å": 0.23, "in_the_perfect_film_in_r²SCAN": {"C_Q_MHz": 3.09, "η": 0.87}, "C_Q_MHz": {"r²SCAN": 3.03, "LAK": 2.87, "HSE06": 3.11}, "η": {"r²SCAN": 0.4, "LAK": 0.4, "HSE06": 0.4}}, {"nucleus": "⁶⁷Zn of atom 63", "is": "the most changed metal within 4 Å", "neighbours": "O at 1.95, 1.96, 1.97 and 2.07 Å; nearest metal Zn at 2.93 Å", "from_the_defect_Å": 2.36, "in_the_perfect_film": "O at 1.98, 2.02, 2.03, 2.04 and 2.32 Å; nearest metal Zn at 2.94 Å", "moved_from_there_Å": 0.41, "in_the_perfect_film_in_r²SCAN": {"C_Q_MHz": -11.0, "η": 0.68}, "C_Q_MHz": {"r²SCAN": 37.2, "LAK": 37.9, "HSE06": 37.5}, "η": {"r²SCAN": 0.1, "LAK": 0.1, "HSE06": 0.1}}], "other_atoms_within_4_Å": {"columns": "the atom (and its neighbours), its distance from the defect in Å, C_Q in MHz in the perfect film in r²SCAN, the same here in r²SCAN, LAK and HSE06, and η here in r²SCAN", "rows": ["In 31 (5 O, was 6 O) 2.24 211 -254 -251 -271 0.43", "Zn 66 (4 O, was 5 O) 2.29 19.3 27.7 28.4 28.3 0.31", "O 100 (In3Zn) 2.42 2.18 -3.50 -3.24 -3.74 0.54", "In 6 (4 O, was 5 O) 2.47 -232 -204 -203 -218 0.77", "O 140 (In2GaZn) 2.57 2.67 3.58 3.35 3.75 0.63", "O 117 (InZn2) 2.69 4.09 3.54 3.26 3.65 0.68", "O 83 (In3Ga) 2.73 3.16 -3.18 -3.03 -3.33 0.28", "O 144 (In2Ga) 2.87 4.90 5.55 5.13 5.83 0.28", "O 114 (In3, was In4) 2.87 2.18 4.12 3.74 4.40 0.50", "O 86 (In2Zn2) 3.20 -2.63 2.77 2.67 2.91 0.58", "O 118 (In2Zn2) 3.24 2.43 -1.53 -1.43 -1.67 0.96", "In 0 (5 O) 3.36 100 115 115 120 0.15", "In 2 (5 O) 3.47 -103 -140 -140 -147 0.59", "Ga 44 (5 O) 3.73 13.2 -12.6 -12.7 -13.0 0.73", "Zn 53 (5 O) 3.77 13.4 -12.7 -13.1 -13.2 0.98", "Zn 69 (4 O) 3.86 -19.7 -19.5 -19.8 -20.6 0.17", "O 160 (InZn3) 3.91 -3.78 -3.30 -3.09 -3.49 0.35"]}, "run_times": ["r²SCAN ground state, with core levels and field gradients, in VASP, 2 runs (167 to 168 atoms): 431 to 695 s each on 16 vCPUs (AMD EPYC).", "LAK ground state, with core levels and field gradients, in VASP (167 atoms): 1,011 s on 16 vCPUs (Intel Xeon).", "HSE06 ground state, with core levels and field gradients, in VASP (167 atoms): 4,175 s on 16 vCPUs (AMD EPYC)."]}